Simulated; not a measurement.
{"formula": "AgGeF6", "space_group": "P-1", "property": "infrared spectrum", "method": {"name": "r²SCAN, from the harmonic vibrations at Γ and the Born charges, with those charges from Berry phases, and with the electronic permittivity in HSE06", "program": "dft", "known_error": "In our tests of r²SCAN on 200 measured infrared and Raman lines of 41 crystals, half of the frequencies were within 1.6% and nine in ten within 7%, soft ones worst, but no intensity was compared with a measurement; none of those tests was on a magnet."}, "notes": ["In our tests HSE06's electronic permittivity was 5% below the measured one in MnO, and 7 to 25% below PBEsol+U's in four oxides.", "By symmetry, the optical modes are 9Ag, seen in Raman spectra alone; and 12Au, seen in infrared spectra alone.", "Only a few kinds of bond are examined in naming a mode's motion, so it may also stretch others.", "The lines are at their harmonic, transverse frequencies. Stability away from Γ wasn't calculated. Intensities are areas, averaged over directions and for a mole of the formula as it's written. A relative one has the largest as 100, and is null where symmetry forbids the line. Only the main shares of the kinetic energy are given.", "The remaining notes are on the crystal's structure and ground state.", "r²SCAN can choose the wrong magnetic order, or give one to a crystal that really has none."], "caution": "The crystal's structure or ground state is in some doubt; see the notes after the results.", "structure": {"cell": {"a": 4.942, "b": 5.149, "c": 5.339, "alpha": 65.15, "beta": 89.24, "gamma": 60.14}, "sites": [["Ag", "1a", 0, 0, 0], ["Ge", "1f", 0.5, 0, 0.5], ["F", "2i", 0.1286, 0.1491, 0.2681], ["F", "2i", 0.2654, 0.1597, 0.7273], ["F", "2i", 0.4513, 0.398, 0.2927]], "relaxed_in": "r²SCAN", "starting_structure": "a calculated one, made by putting other elements into a structure from the Materials Project or the Crystallography Open Database and relaxing it with the learned potential PET-OMat"}, "values": {"infrared_active_lines": 12, "strongest_line_cm-1": 535, "its_intensity_km_per_mol": 605, "total_intensity_km_per_mol": 2277, "highest_polar_longitudinal_frequency_cm-1": 716, "lines": [{"frequency_cm-1": 101, "symmetry": "Ag", "relative_intensity": null, "raman_active": true, "kinetic_energy": "F 100%", "motion": "turns GeF₆ groups"}, {"frequency_cm-1": 120, "symmetry": "Au", "relative_intensity": 8, "raman_active": false, "kinetic_energy": "Ag 60%, F 28%"}, {"frequency_cm-1": 129, "symmetry": "Ag", "relative_intensity": null, "raman_active": true, "kinetic_energy": "F 100%", "motion": "turns GeF₆ groups"}, {"frequency_cm-1": 151, "symmetry": "Au", "relative_intensity": 13, "raman_active": false, "kinetic_energy": "F 60%, Ag 36%"}, {"frequency_cm-1": 168, "symmetry": "Au", "relative_intensity": 11, "raman_active": false, "kinetic_energy": "F 50%, Ag 41%"}, {"frequency_cm-1": 195, "symmetry": "Au", "relative_intensity": 2, "raman_active": false, "kinetic_energy": "F 91%", "motion": "bends GeF₆ groups"}, {"frequency_cm-1": 201, "symmetry": "Ag", "relative_intensity": null, "raman_active": true, "kinetic_energy": "F 100%", "motion": "turns GeF₆ groups"}, {"frequency_cm-1": 223, "symmetry": "Au", "relative_intensity": 9, "raman_active": false, "kinetic_energy": "F 71%, Ge 17%", "motion": "bends GeF₆ groups"}, {"frequency_cm-1": 276, "symmetry": "Au", "relative_intensity": 38, "raman_active": false, "kinetic_energy": "F 73%, Ge 24%", "motion": "bends GeF₆ groups"}, {"frequency_cm-1": 304, "symmetry": "Ag", "relative_intensity": null, "raman_active": true, "kinetic_energy": "F 100%", "motion": "bends GeF₆ groups"}, {"frequency_cm-1": 305, "symmetry": "Au", "relative_intensity": 24, "raman_active": false, "kinetic_energy": "F 51%, Ge 45%", "motion": "bends GeF₆ groups"}, {"frequency_cm-1": 326, "symmetry": "Ag", "relative_intensity": null, "raman_active": true, "kinetic_energy": "F 100%", "motion": "bends GeF₆ groups"}, {"frequency_cm-1": 339, "symmetry": "Ag", "relative_intensity": null, "raman_active": true, "kinetic_energy": "F 100%", "motion": "bends GeF₆ groups"}, {"frequency_cm-1": 361, "symmetry": "Au", "relative_intensity": 19, "raman_active": false, "kinetic_energy": "F 54%, Ge 31%, Ag 16%", "motion": "bends GeF₆ groups"}, {"frequency_cm-1": 383, "symmetry": "Au", "relative_intensity": 22, "raman_active": false, "kinetic_energy": "F 62%, Ge 26%", "motion": "bends GeF₆ groups"}, {"frequency_cm-1": 395, "symmetry": "Ag", "relative_intensity": null, "raman_active": true, "kinetic_energy": "F 100%", "motion": "stretches Ge–F antisymmetrically"}, {"frequency_cm-1": 497, "symmetry": "Ag", "relative_intensity": null, "raman_active": true, "kinetic_energy": "F 100%", "motion": "stretches Ge–F antisymmetrically"}, {"frequency_cm-1": 535, "symmetry": "Au", "relative_intensity": 100, "raman_active": false, "kinetic_energy": "F 85%", "motion": "stretches Ge–F antisymmetrically"}, {"frequency_cm-1": 544, "symmetry": "Au", "relative_intensity": 79, "raman_active": false, "kinetic_energy": "F 87%", "motion": "stretches Ge–F antisymmetrically"}, {"frequency_cm-1": 640, "symmetry": "Ag", "relative_intensity": null, "raman_active": true, "kinetic_energy": "F 100%", "motion": "stretches Ge–F symmetrically"}, {"frequency_cm-1": 662, "symmetry": "Au", "relative_intensity": 51, "raman_active": false, "kinetic_energy": "F 71%, Ge 29%", "motion": "stretches Ge–F antisymmetrically"}]}, "ground_state": {"method": "r²SCAN", "program": "dft", "energy_above_hull_meV_per_atom": 0, "magnetic_order": "antiferromagnetic"}, "notes_on_the_results": {"notes": ["The Born charges, as means over directions and each element's atoms, are 2.34 for Ag, 4.12 for Ge and −1.08 for F. A line's dipole needn't follow from the mean Born charges, since their principal values run from 1.78 to 2.65 for Ag, from 3.14 to 4.77 for Ge and from −2.12 to −0.54 for F.", "The remaining notes are on the crystal's structure and ground state.", "Without a U, the gap in r²SCAN of a compound with moments on an open d shell can be several times too narrow."]}, "run_times": {"this_property": ["r²SCAN finite-difference Γ-point phonons with their ground state (16 atoms, 120 k-points, spin-polarised): 4.5 min on 16 vCPUs (AMD EPYC).", "r²SCAN single point with Berry-phase polarisation, 25 runs (16 atoms, 280 k-points, spin-polarised): 17 to 67 s each on 16 vCPUs (AMD EPYC), summing to 16 min.", "HSE06 single point (16 atoms, 48 k-points, spin-polarised): 41 s on 16 vCPUs (AMD EPYC).", "HSE06 DFPT permittivity and Born charges with their ground state (16 atoms, 48 k-points, further k-points of its own for the field's response, spin-polarised): 5.4 min on 32 vCPUs (AMD EPYC).", "Together these used 8.6 vCPU-hours."]}}